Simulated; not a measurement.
{"formula": "Au5Si2Bi2", "space_group": "P-1", "property": "electric field gradients and quadrupole couplings", "method": {"name": "r²SCAN", "program": "dft", "known_error": "These runs use's own PAW data, which differ from the ground state's."}, "notes": ["Spin–orbit coupling is left out, which can move the gradients at and beside Au and Bi. In our tests it moved some heavy elements' by next to nothing, and Bi's in Bi₂Se₃ by over half."], "caution": "The crystal's structure or ground state is in some doubt; see the notes after the results.", "structure": {"cell": {"a": 3.486, "b": 7.405, "c": 8.476, "alpha": 113.85, "beta": 100.89, "gamma": 90.99}, "sites": [["Au", "1a", 0, 0, 0], ["Au", "2i", 0.0646, 0.699, 0.1188], ["Au", "2i", 0.24, 0.7821, 0.481], ["Si", "2i", 0.1591, 0.0515, 0.3125], ["Bi", "2i", 0.4044, 0.5737, 0.7727]], "relaxed_in": "r²SCAN", "starting_structure": "a calculated one from the Alexandria database"}, "values": {"sites": {"Au1": {"Vzz_1e21_V_per_m2": -36.5, "asymmetry": 0.63, "isotope": "197Au", "quadrupole_coupling_size_MHz": 482, "highest_NQR_line_MHz": 257}, "Au2": {"Vzz_1e21_V_per_m2": 23.3, "asymmetry": 0.68, "isotope": "197Au", "quadrupole_coupling_size_MHz": 308, "highest_NQR_line_MHz": 166}, "Au3": {"Vzz_1e21_V_per_m2": -21.4, "asymmetry": 0.21, "isotope": "197Au", "quadrupole_coupling_size_MHz": 284, "highest_NQR_line_MHz": 143}, "Si": {"Vzz_1e21_V_per_m2": -4.59, "asymmetry": 0.07}, "Bi": {"Vzz_1e21_V_per_m2": -18.3, "asymmetry": 0.45, "Vzz_axis": "at 86° to its shortest bond (to Au)", "isotope": "209Bi", "quadrupole_coupling_size_MHz": 187, "highest_NQR_line_MHz": 30.6}}}, "ground_state": {"method": "r²SCAN", "program": "dft", "energy_above_hull_meV_per_atom": 92, "magnetic_order": "none"}, "notes_on_the_results": {"notes": ["The gradients are for atoms at rest. Vzz is the tensor's principal value of largest size. A coupling is the size of eQVzz/h, for the isotope's tabulated quadrupole moment Q (Stone, IAEA, INDC(NDS)-0833, 2021, and for Bi arXiv:2503.19488). A site's number counts its element's sites in the structure's order.", "By Löwdin's projections in the DFT code, Bi's p orbital along the axis of Vzz holds 1.17 electrons, and the two across it 1.01 each on average. These counts move charge from anions to cations, so they compare only between sites with like neighbours, and to about 0.03 electron. In our tests an imbalance of under 0.2 electron followed the gradient poorly.", "The gradient at Au1, Au2 and Au3 is less sure than the known error says. Those of linear gold(I) were 11 to 38% too small, and those of square-planar gold(III) up to 1.9 mm/s off, most of all where the measured one is near zero.", "At Au1, Au2, Au3 and Si, a coarser mesh of k-points may change the gradient by up to a quarter, or by 0.04 × 10²¹ V/m² where it is small.", "The remaining notes are on the crystal's structure and ground state.", "Started from a learned potential's guess instead, DFT relaxes the crystal into another form, with space group P-1 and 22.38 Å³ per atom, which is 17 meV per atom lower, and which the energy above the hull doesn't count."]}, "run_times": {"this_property": ["r²SCAN single point with electric field gradients (9 atoms, 2,300 k-points): 2.9 min on 16 vCPUs (Intel Xeon).", "r²SCAN single point with electric field gradients on a coarser k-mesh as a check (9 atoms, 1,008 k-points): 83 s on 16 vCPUs (Intel Xeon).", "r²SCAN single point (9 atoms, 504 k-points): 16 s on 16 vCPUs (AMD EPYC).", "Together these used 73 vCPU-minutes."]}}